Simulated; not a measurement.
{"formula": "K2CuAsCl6", "space_group": "C2", "property": "band gap", "method": {"name": "HSE06, without phonons or spin–orbit coupling, but for the values that name the coupling", "program": "dft", "known_error": "In our tests on 80 compounds of Cu or Ag, HSE06 missed the measured gap by 0.35 eV on average, and was usually too narrow."}, "notes": ["Coordinates of k are in the reciprocal axes of the conventional cell.", "The remaining notes are on the crystal's structure and ground state.", "r²SCAN binds monovalent Cu in halides too weakly against divalent Cu and the metal, by 0.3 to 0.5 eV for each Cu atom in our tests against measurement. So it makes the real CuCl, CuBr and CuI unstable, and halides with less Cu too stable."], "values": {"band_gap_eV": 2.14, "gap_type": "indirect", "valence_top_at": "zone-boundary point k = (1, 0, 0)", "conduction_bottom_at": "zone-boundary point k = (1, 0, −0.5)", "least_direct_gap_eV": 2.88, "least_direct_gap_at": "zone-boundary point k = (1, 0, −0.5)", "band_gap_with_spin_orbit_eV": 2.12}, "structure": {"cell": {"a": 11.571, "b": 7.213, "c": 7.515, "beta": 127.89}, "sites": [["K", "4c", 0.2463, 0, 0.7559], ["Cu", "2a", 0, 0.065, 0], ["As", "2b", 0, 0.4942, 0.5], ["Cl", "4c", 0.039, 0.7237, 0.3183], ["Cl", "4c", 0.0465, 0.2354, 0.299], ["Cl", "4c", 0.2322, 0.9606, 0.16]], "relaxed_in": "r²SCAN+rVV10", "starting_structure": "a calculated one from the Alexandria database"}, "ground_state": {"method": "r²SCAN+rVV10", "program": "dft", "energy_above_hull_meV_per_atom": 23, "band_gap_eV": 1.18, "magnetic_order": "none"}, "notes_on_the_results": {"notes": ["The gap with spin–orbit coupling is HSE06's, less the 0.02 eV that the coupling takes from the gap in r²SCAN on this structure.", "The remaining notes are on the crystal's structure and ground state.", "The crystal's relaxation began in space group P1 with 10 atoms in the primitive cell, and ended within 0.03 Å of the higher symmetry of space group C2."]}, "run_times": {"this_property": ["HSE06 single point (10 atoms, 4×4×4 k-mesh): 79 s on 16 vCPUs (Intel Xeon).", "r²SCAN single point (10 atoms, 48 k-points): 15 s on 4 vCPUs (Intel Xeon).", "r²SCAN single point (10 atoms, 180 k-points): 19 s on 16 vCPUs (Intel Xeon).", "r²SCAN single point with band energies (10 atoms, 48 k-points, bands at 112 k-points): 6 s on 16 vCPUs (AMD EPYC).", "r²SCAN single point with band energies (10 atoms, 48 k-points, bands at 22 k-points): 11 s on 4 vCPUs (AMD EPYC).", "r²SCAN+SOC single point with band energies (10 atoms, 48 k-points, with a search for the band edges over many further k-points): 53 s on 16 vCPUs (Intel Xeon).", "Together these used 44 vCPU-minutes.", "Of these, the runs added for a study of the band edges with spin–orbit coupling (methods run: r²SCAN, r²SCAN+SOC) used 23 vCPU-minutes.", "A calculation may also rest on runs that weren't added for it."]}}